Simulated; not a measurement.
{"formula": "Cs3LiIrO4", "space_group": "C2/c", "property": "orbital make-up of the electronic states", "method": {"name": "r²SCAN, with Löwdin's projections of the states", "program": "our DFT code", "known_error": "In our tests on 61 crystals, our DFT code and VASP agreed within 0.05 eV on a centre and 1 point on a share nine times in ten, but another choice of orbitals often changes a share by 10 to 60% of itself, and typically moves a centre by 0.1 eV, or by 0.3 for an early metal's d and 0.7 for a metal's p."}, "notes": ["Our DFT code projects the states on free atoms' orbitals, made orthogonal by Löwdin's method, and our own script averages over energy, so counts and shares are approximate.", "A shell's centre is the mean energy of the middle 80% of its filled states, over all its element's atoms, and its marks are the means around their 10% and 90% points. Its count includes its share of the bonds, so a formally empty shell has one too.", "What a shell has below the lowest energy that is counted, as in the 2s bands of N, O and F, is left out, so its count can be short.", "Energies are from the valence-band top, and states are counted down to −12 eV, or −17 for Cs 5p. A shell may have gaps between its marks, so its centre is a mean and needn't be a level. Weight in a distant band can pull a mark far out, and the centre too.", "The shares of the highest filled and the lowest empty state are means over any states that are degenerate with them. Those within 0.3 eV can differ, since a flatter band nearby can outweigh that state.", "The rest of the states lies in shells that aren't named, such as most elements' outer s, or in no orbital, as between the atoms. Most metals' empty p shells aren't projected on, so their neighbours' counts and shares take in part of that weight.", "The empty d shell of Cs isn't projected on, so the other atoms' shares take in part of that weight.", "These states are calculated without spin–orbit coupling, which would split Cs 5p and Ir 5d.", "The remaining notes are on the crystal's structure and ground state.", "With spin–orbit coupling a gap in r²SCAN is usually too narrow, so it needn't be nearer the real one than the gap without.", "The magnetic orders were compared without spin–orbit coupling, which is strong on Ir, and can change which is lowest.", "r²SCAN can choose the wrong magnetic order, or give one to a crystal that really has none."], "caution": "The crystal's structure or ground state is in some doubt; see the notes after the results.", "structure": {"cell": {"a": 11.192, "b": 10.685, "c": 6.44, "beta": 106.14}, "sites": [["Cs", "4e", 0, 0.094, 0.25], ["Cs", "8f", 0.1567, 0.4114, 0.4736], ["Li", "4e", 0, 0.7681, 0.25], ["Ir", "4c", 0.25, 0.25, 0], ["O", "8f", 0.0943, 0.3185, 0.0141], ["O", "8f", 0.1579, 0.1451, 0.7683]], "relaxed_in": "r²SCAN", "starting_structure": "a calculated one from the Open Quantum Materials Database"}, "values": {"filled_shells": {"Cs 5p": {"electrons_per_atom": 5.9, "centre_eV": -8.83, "lower_mark_eV": -9.6, "upper_mark_eV": -8.0}, "Ir 5d": {"electrons_per_atom": 6.7, "centre_eV": -3.65, "lower_mark_eV": -5.9, "upper_mark_eV": -0.4}, "O 2p": {"electrons_per_atom": 5.1, "centre_eV": -2.88, "lower_mark_eV": -5.4, "upper_mark_eV": -1.1}}, "shares_within_0.3_eV_of_the_valence_band_top_percent": {"O 2p": 52, "Ir 5d": 43, "the rest": 6}, "shares_within_0.3_eV_of_the_conduction_band_bottom_percent": {"Ir 5d": 52, "O 2p": 43, "the rest": 5}, "shares_of_the_highest_filled_state_percent": {"O 2p": 53, "Ir 5d": 42, "the rest": 5}, "shares_of_the_lowest_empty_state_percent": {"Ir 5d": 52, "O 2p": 42, "the rest": 6}}, "ground_state": {"method": "r²SCAN", "program": "our DFT code", "energy_above_hull_meV_per_atom": 0, "magnetic_order": "antiferromagnetic"}, "notes_on_the_results": {"notes": ["The highest energy at which Cs 5p holds most of the states is −8.03 eV, and the next band begins 2.00 eV above that.", "The remaining notes are on the crystal's structure and ground state.", "Without a U, the gap in r²SCAN of a compound with moments on an open d shell can be several times too narrow."]}, "run_times": {"this_property": ["Our DFT code, r²SCAN single point with density of states (18 atoms, 4×4×4 k-mesh, 576-point k-mesh for the density of states, spin-polarised): 1.7 min on 16 vCPUs (AMD EPYC)."]}}